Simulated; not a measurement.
{"formula": "KTl2VCl6", "space_group": "R-3", "property": "orbital make-up of the electronic states", "method": {"name": "r²SCAN+U+rVV10 (U = 1 eV on V), with Löwdin's projections of the states", "program": "our DFT code", "known_error": "In our tests on eleven compounds of Cr to Ni, VASP's U, which acts on other orbitals than our DFT code's, gave the d states 1 to 9 points more of the valence edge, in one made the lowest empty state another band's, and moved the d states' centre up by up to 0.4 eV and the anion's p down by up to 0.6 in the five where those were compared, while another choice of orbitals often changes a share by 10 to 60% of itself."}, "notes": ["Our DFT code projects the states on free atoms' orbitals, made orthogonal by Löwdin's method, and our own script averages over energy, so counts and shares are approximate.", "A shell's centre is the mean energy of the middle 80% of its filled states, over all its element's atoms, and its marks are the means around their 10% and 90% points. Its count includes its share of the bonds, so a formally empty shell has one too.", "Energies are from the valence-band top, and states are counted down to −17 eV. A shell may have gaps between its marks, so its centre is a mean and needn't be a level. Weight in a distant band can pull a mark far out, and the centre too.", "The U lowers the filled states of the shell that it acts on and raises the empty ones, so these figures depend on its size.", "The shares of the highest filled and the lowest empty state are means over any states that are degenerate with them. Those within 0.3 eV can differ, since a flatter band nearby can outweigh that state.", "The rest of the states lies in shells that aren't named, such as most elements' outer s, or in no orbital, as between the atoms. Most metals' empty p shells aren't projected on, so their neighbours' counts and shares take in part of that weight.", "These states are calculated without spin–orbit coupling, which would split Tl 6p.", "The remaining notes are on the crystal's structure and ground state.", "In our tests on five chlorides and bromides, the gap in r²SCAN with a U was up to 1.5 eV too narrow.", "r²SCAN+U+rVV10 can choose the wrong magnetic order, or give one to a crystal that really has none."], "caution": "The crystal's structure or ground state is in some doubt; see the notes after the results.", "structure": {"cell": {"a": 7.691, "c": 16.364}, "sites": [["K", "3a", 0, 0, 0], ["Tl", "6c", 0, 0, 0.2582], ["V", "3b", 0, 0, 0.5], ["Cl", "18f", 0.052, 0.2762, 0.584]], "relaxed_in": "r²SCAN+U+rVV10 (U = 1 eV on V)", "starting_structure": "a calculated one from the Alexandria database"}, "values": {"filled_shells": {"K 3p": {"electrons_per_atom": 6.0, "centre_eV": -12.22, "lower_mark_eV": -12.3, "upper_mark_eV": -12.2}, "Tl 6s": {"electrons_per_atom": 1.9, "centre_eV": -3.42, "lower_mark_eV": -4.8, "upper_mark_eV": -0.9}, "Tl 6p": {"electrons_per_atom": 0.7, "centre_eV": null, "lower_mark_eV": null, "upper_mark_eV": -1.4}, "V 3d": {"electrons_per_atom": 3.4, "centre_eV": -1.9, "lower_mark_eV": -4.8, "upper_mark_eV": -0.1}, "Cl 3p": {"electrons_per_atom": 5.5, "centre_eV": -2.31, "lower_mark_eV": -3.8, "upper_mark_eV": -1.1}}, "shares_within_0.3_eV_of_the_valence_band_top_percent": {"V 3d": 63, "Cl 3p": 32, "Tl 6s": 3, "Tl 6p": 1, "the rest": 1}, "shares_within_0.3_eV_of_the_conduction_band_bottom_percent": {"V 3d": 85, "Cl 3p": 12, "Tl 6p": 2, "the rest": 1}, "shares_of_the_highest_filled_state_percent": {"V 3d": 58, "Cl 3p": 36, "Tl 6s": 5, "the rest": 1}, "shares_of_the_lowest_empty_state_percent": {"V 3d": 88, "Cl 3p": 7, "Tl 6p": 4, "the rest": 1}, "other_spins_edge_below_the_valence_band_top_eV": 0.63, "other_spins_edge_above_the_conduction_band_bottom_eV": 1.22, "top_and_bottom_have_opposite_spins": false}, "ground_state": {"method": "r²SCAN+U+rVV10", "program": "our DFT code", "energy_above_hull_meV_per_atom": 20, "magnetic_order": "ferromagnetic", "kind_of_order_is_decided_in_this_method": false}, "notes_on_the_results": {"notes": ["Part of Tl 6p lies far down, among the s bands, which pull its lower mark down to −14.7 eV, and can pull its centre too, which comes out at −4.83 eV, so neither is given as a value.", "The highest energy at which K 3p holds most of the states is −12.18 eV, and the next band begins 2.15 eV above that.", "The remaining notes are on the crystal's structure and ground state.", "The magnetic order is undecided, since the lowest states are too close to rank with confidence. The spins lie 7.0 Å or more apart and hardly couple, so they would be paramagnetic at all but the lowest temperatures.", "The gap depends on the order: in r²SCAN+U+rVV10 and on the same k-points, another state, with opposed spins and no net moment, has a gap that is 0.12 eV wider.", "The electrons with a U may settle in several states, and this is the lowest that a search found in this cell."]}, "run_times": {"this_property": ["Our DFT code, r²SCAN+U+rVV10 single point with density of states (10 atoms, 4×4×4 k-mesh, 9×9×9 k-mesh for the density of states, spin-polarised): 44 s on 16 vCPUs (Intel Xeon)."]}}